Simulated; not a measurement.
{"formula": "Ba3AlSn2", "space_group": "Pnma", "property": "magnetic ground state among collinear orders", "method": {"name": "r²SCAN", "program": "dft", "known_error": "On metals with no moment on V to Ni or in an f shell in our tests, it told rightly whether a magnet has a net moment or is an antiferromagnet in 4 of 7, gave moments to 7 of 18 that have no magnetic order, and made weak magnets' moments several times too large. Its competing phases and elements may have used any of our builds. Put on one zero, their energies agreed within 0.13 meV per atom in nine of ten, but about one magnetic run in fifty ended in another state."}, "notes": ["The moments are spins alone, and a site's is that within a sphere whose radius is about 0.4 of its atom's shortest bond.", "The values leave out spin–orbit coupling."], "caution": "Some of these results are doubtful; see the notes after them.", "values": {"magnetic_order": "antiferromagnetic", "kind_of_order_is_decided_in_this_method": true, "net_moment_μB_per_formula_unit": 0.0, "site_moments_μB": {"Al": [0.08, -0.08]}, "list_of_orders": [{"order": "the ground state's order", "energy_meV_per_magnetic_atom": -28}, {"order": "parallel spins", "energy_meV_per_magnetic_atom": 0}, {"order": "no moments", "energy_meV_per_magnetic_atom": 6.8}]}, "structure": {"cell": {"a": 13.806, "b": 4.844, "c": 14.174}, "sites": [["Ba", "4c", 0.0708, 0.25, 0.1169], ["Ba", "4c", 0.1936, 0.25, 0.7989], ["Ba", "4c", 0.3784, 0.25, 0.0564], ["Al", "4c", 0.1415, 0.25, 0.3599], ["Sn", "4c", 0.3003, 0.25, 0.4808], ["Sn", "4c", 0.4595, 0.25, 0.8173]], "relaxed_in": "r²SCAN", "starting_structure": "a calculated one from the Alexandria database"}, "ground_state": {"method": "r²SCAN", "program": "dft", "energy_above_hull_meV_per_atom": 55}, "notes_on_the_results": {"notes": ["By their coarse meshes of k-points, the list's energies can be several meV off.", "Spins are opposed in all of the Al–Al pairs at 4.84 Å and in half at 6.08 Å. The spins form alternating (210) layers, 4.0 Å apart. Only some starts reach its moments, and DFT often gives such a metal moments that the real one lacks, so this one's may not be real.", "This is the lowest state found from ten collinear starts. The list's distances and energies, per Al, are from rougher runs with fewer k-points, on the structure relaxed from parallel spins. With the two compared states relaxed and with the full k-points, this state lies 30 meV per Al below parallel spins. Most of the moment lies outside the spheres of the atoms that count as magnetic, so these energies aren't couplings between those atoms' spins."]}}